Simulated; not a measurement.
{"formula": "La2MnVS6", "space_group": "P2_1/c", "property": "relaxed structure and formation energy", "method": {"name": "r²SCAN", "program": "dft", "known_error": "On magnetic metals in our tests, it missed measured formation enthalpies by 0.08 eV per atom and volumes by 2% on average. Its competing phases and elements may have used any of our builds. Put on one zero, their energies agreed within 0.13 meV per atom in nine of ten, but about one magnetic run in fifty ended in another state."}, "notes": ["A learned potential took the relaxation's first steps, and DFT finished it. No distortion of lower symmetry was looked for, except any that an order of spins or orbitals brings, so the crystal may be unstable against one.", "The hull is built from a list of measured and predicted phases of these elements, in the same method. Most of those were relaxed by a learned potential and then loosely by DFT, which in a few left the potential's cell as it was.", "In our tests the cohesive energies of 22 transition metals missed by 0.4 eV per atom on average, and a compound carries its elements' errors in proportion.", "A label such as S1 counts that element's sites, in the structure's order.", "Our list of phases has no other structure of this formula, so none was compared.", "r²SCAN can give a metal moments that are too large, or that the real one lacks, and can choose the wrong order."], "caution": "Some of these results are doubtful; see the notes after them.", "structure": {"cell": {"a": 6.416, "b": 7.18, "c": 11.149, "beta": 124.96}, "sites": [["La", "4e", 0.2862, 0.0975, 0.7494], ["Mn", "2a", 0, 0, 0], ["V", "2d", 0.5, 0, 0.5], ["S", "4e", 0.1457, 0.0209, 0.249], ["S", "4e", 0.2393, 0.6837, 0.049], ["S", "4e", 0.3641, 0.191, 0.0467]], "relaxed_in": "r²SCAN", "before_relaxation": {"source": "a calculated one from the Alexandria database", "space_group": "P2_1/c", "cell": {"a": 6.396, "b": 7.086, "c": 11.188, "beta": 124.78}, "sites": [["La", "4e", 0.2871, 0.0993, 0.7494], ["Mn", "2a", 0, 0, 0], ["V", "2d", 0.5, 0, 0.5], ["S", "4e", 0.1475, 0.0155, 0.2498], ["S", "4e", 0.2346, 0.6853, 0.0479], ["S", "4e", 0.3679, 0.1934, 0.0474]]}}, "values": {"formation_energy_eV_per_atom": -1.787, "energy_above_hull_meV_per_atom": 22, "cohesive_energy_eV_per_atom": 5.14, "band_gap_eV": 0.0, "states_at_fermi_level_per_eV_per_atom": 0.07, "unenhanced_sommerfeld_coefficient_mJ_per_K2_per_mol_of_atoms": 0.16, "density_g_per_cm3": 4.55, "volume_Å3_per_atom": 21.05, "magnetic_order": "ferromagnetic", "kind_of_order_is_decided_in_this_method": true, "net_moment_μB_per_formula_unit": 6.0, "dimensions_of_bonding": 3, "is_polar": false, "nearest_neighbours_Å": {"Mn–S": 2.37, "V–S": 2.39, "La–S": 2.88}, "neighbours": {"La": "8 S at 2.88 to 3.16 Å [1 more S at 3.73 Å]", "Mn": "6 S (2 at 2.37, 2 at 2.49 and 2 at 2.62 Å) [MnS₆ octahedron, uneven bonds, angles 86 to 94°]", "V": "6 S (2 at 2.39, 2 at 2.43 and 2 at 2.54 Å) [VS₆ octahedron, angles 86 to 94°]", "S1": "1 Mn at 2.37 Å, 1 V at 2.39 Å (Mn–S–V 147°) and 2 La at 2.88 and 2.91 Å", "S2": "1 V at 2.43 Å, 1 Mn at 2.62 Å and 3 La (1 at 2.90, 1 at 2.99 and 1 at 3.16 Å)", "S3": "1 Mn at 2.49 Å, 1 V at 2.54 Å (Mn–S–V 146°) and 3 La (1 at 2.94, 1 at 2.99 and 1 at 3.13 Å)"}, "shortest_distances_of_other_pairs_Å": {"La–Mn": 3.69, "La–V": 3.69}, "lowest_mixture_of_other_formulas": [{"formula": "LaVS3", "space_group": "Pnma", "share_of_atoms": 0.5, "formation_energy_eV_per_atom": -1.879, "structure_is_from": "the Materials Project"}, {"formula": "LaS2", "space_group": "Pnma", "share_of_atoms": 0.3, "formation_energy_eV_per_atom": -2.15, "structure_is_from": "the Materials Project"}, {"formula": "MnS", "space_group": "F-43m", "share_of_atoms": 0.2, "formation_energy_eV_per_atom": -1.12, "structure_is_from": "the Materials Project"}], "energy_above_that_mixture_meV_per_atom": 22}, "notes_on_the_results": {"notes": ["The states at the Fermi level are averaged over about 0.1 eV. Its bands overlap so little that this average may be what gives it most of them, so they and the Sommerfeld coefficient are only rough.", "Through its 8 S, La shares faces with 1 Mn and 1 V, edges with 4 La, 2 Mn and 2 V, and corners with 6 La, 1 Mn and 1 V. Through its 6 S, Mn shares faces with 2 La, edges with 4 La, and corners with 2 La and 6 V. Through its 6 S, V shares faces with 2 La, edges with 4 La, and corners with 2 La and 6 Mn.", "The formation energy is relative to double hcp La, antiferromagnetic δ-Mn (lower in r²SCAN than its usual form), bcc V and orthorhombic S₈.", "The MnS in the mixture lies 45 meV per atom below its usual form, which is in space group Fm-3m (COD 9008675).", "It has no gap, as the valence and conduction bands overlap, by at least 0.03 eV.", "Its bands, in r²SCAN, touch or overlap only slightly, and that functional can close a real gap."]}, "run_times": {"relaxation_and_ground_state": ["The learned potential PET-OMat, first guess at the structure, which DFT may not use (20 atoms): 12 s on 4 vCPUs (AMD EPYC).", "r²SCAN single point (20 atoms, 24 k-points, spin-polarised): 38 s on 4 vCPUs (AMD EPYC).", "r²SCAN single point, 27 runs (spin-polarised): from 23 s (20 atoms, 120 k-points, light settings) to 4.1 min (40 atoms, 128 k-points) on 16 vCPUs (AMD EPYC), summing to 32 min.", "r²SCAN relaxation, 4 runs (spin-polarised): from 51 s (20 atoms, 96 k-points, 6 steps) to 93 s (40 atoms, 24 k-points, 5 steps) on 16 vCPUs (AMD EPYC), summing to 5.1 min.", "r²SCAN single point with band energies, 3 runs (20 atoms, 256 k-points, spin-polarised): from 81 s (bands at 29 k-points) to 2.0 min (bands at 171 k-points) on 16 vCPUs (AMD EPYC), summing to 4.8 min.", "Together these used 11 vCPU-hours."]}}